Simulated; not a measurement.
{"formula": "Li2UO3", "space_group": "Cmmm", "property": "magnetic ground state among collinear orders", "method": {"name": "r²SCAN+U (U = 1 eV on uranium)", "program": "dft", "known_error": "On oxides and halides of Ce and uranium we have tested it on only two measured magnets, which are too few to give its error."}, "notes": ["The moments are spins alone, and a site's is that within a sphere whose radius is about 0.4 of its atom's shortest bond.", "The values with spin–orbit coupling rest on a further run, with no atom moved and the spins started along c. All the others leave it out. A small change in an actinide's spin doesn't show that the coupling matters little.", "The moments on uranium are the spins alone, without the orbital moment, which opposes the spin and is usually as large or larger. The real moments on uranium, and their order, may be quite different, or they may vanish.", "In our tests on UO₂, CeO₂ and CeF₃, the gap in r²SCAN+U was about 1 to 3 eV too narrow (against the measured gaps in Chen and Kaltsoyannis, J. Phys. Chem. C 126, 11426, 2022; Lukens et al., Chemical Science, 2023; and Itoh et al., Journal of Luminescence, 2009).", "With spin–orbit coupling a gap in r²SCAN+U is usually too narrow, so it needn't be nearer the real one than the gap without."], "caution": "Some of these results are doubtful; see the notes after them.", "values": {"magnetic_order": "antiferromagnetic", "kind_of_order_is_decided_in_this_method": true, "net_moment_μB_per_formula_unit": 0.0, "site_moments_μB": {"U": [1.66, -1.66]}, "with_spin_orbit": {"sizes_of_spin_moments_μB": {"U": 1.57}}, "without_it_on_the_same_k_points": {"sizes_of_spin_moments_μB": {"U": 1.66}}, "list_of_orders": [{"order": "the ground state's order (spins opposed in none of the U–U pairs at 3.57 Å, all at 4.48 Å and half at 5.29 Å)", "energy_meV_per_magnetic_atom": -1.2}, {"order": "parallel spins", "energy_meV_per_magnetic_atom": 0}, {"order": "spins opposed in none of the U–U pairs at 3.57 Å, none at 4.48 Å and all at 5.29 Å", "energy_meV_per_magnetic_atom": 0.4}, {"order": "spins opposed in half of the U–U pairs at 3.57 Å, all at 4.48 Å and half at 5.29 Å", "energy_meV_per_magnetic_atom": 4.2}]}, "structure": {"cell": {"a": 4.483, "b": 9.587, "c": 3.574}, "sites": [["Li", "4i", 0, 0.1589, 0], ["U", "2c", 0.5, 0, 0.5], ["O", "2d", 0, 0, 0.5], ["O", "4i", 0, 0.3554, 0]], "relaxed_in": "r²SCAN+U (U = 1 eV on uranium)", "starting_structure": "a calculated one from the Alexandria database"}, "ground_state": {"method": "r²SCAN+U", "program": "dft", "energy_above_hull_meV_per_atom": 38}, "notes_on_the_results": {"notes": ["By their coarse meshes of k-points, the list's energies can be several meV off.", "Spins are parallel out to 3.57 Å, and opposed in all of the U–U pairs at 4.48 Å and in half at 5.29 Å. The spins form alternating (110) layers, 4.1 Å apart. The pairs that O bridges at over 140° are U–O–U at 4.48 Å (180°), all opposed.", "This is the lowest state found from eight collinear starts. The list's distances and energies, per U, are from rougher runs with fewer k-points, on the structure relaxed from parallel spins. With the two compared states relaxed and with the full k-points, this state lies 1.2 meV per U below parallel spins. The list leaves out further states, from +9.0 up.", "An order of the f orbitals strains the crystal by up to 0.4%, which is averaged out in the structure that is given.", "The electrons with a U may settle in several states, and this is the lowest that a search found in this cell. The orbitals with a U have less symmetry than the starting structure, and the atoms were free to follow."]}}